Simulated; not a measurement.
{"formula": "CaNi3(CO3)4", "space_group": "R32", "property": "magnetic ordering temperature, exchange couplings and magnons", "method": {"name": "r²SCAN+U (U = 2.4 eV on Ni) fit to collinear orders' energies, with a classical Monte Carlo", "program": "The DFT code and UppASD 6.0.2", "known_error": "On oxides and fluorides with a U it was mostly too low, and came within a quarter of the measured ordering temperature for 7 of 9 in our first test but only 1 of 11 in a second, where it gave 0.1 to 2 times the measured one, and it was far too high for a ferromagnetic iodide."}, "notes": ["These values belong to the calculated collinear order, which may well not be the real one, and another order would have others.", "The couplings are from the energies of collinear orders, with the relaxed crystal held. 14 runs were made, in cells of up to 40 atoms. The k-meshes have 24 to 54 points.", "The model leaves out anisotropy, which can hold a collinear order against a small gain.", "The Curie–Weiss temperature is much rougher than an ordering temperature, and can have the wrong sign where couplings compete.", "A coupling's neighbours are the number of such pairs that an atom of its first site has, on average.", "With the same couplings, quantum spins S would have mean-field and Curie–Weiss temperatures (S + 1)/S times as large as these classical ones.", "With a U the couplings and magnons may still be too strong. Classical spins order too low, which can hide that in the temperature.", "The remaining notes are on the crystal's structure and ground state.", "In our tests on oxides of divalent Mn or Ni, the gap in r²SCAN with a U was mostly too narrow, by up to 1.8 eV.", "r²SCAN+U can choose the wrong magnetic order, or give one to a crystal that really has none."], "caution": "Some of these results are doubtful; see the notes after them.", "values": {"curie_temperature_K": null, "mean_field_temperature_K": null, "curie_weiss_temperature_K": 1.9, "model_keeps_the_order": false, "magnon_bandwidth_meV": null, "mean_spins_with_what_they_induce_μB": {"Ni": 2.0}, "chief_couplings": [{"pair": "Ni–Ni", "distance_Å": 3.27, "neighbours": 2, "spins": "67% opposed", "J_meV": -0.64}, {"pair": "Ni–Ni", "distance_Å": 4.3, "neighbours": 2, "spins": "67% opposed", "J_meV": -0.24}, {"pair": "Ni–Ni", "distance_Å": 4.79, "neighbours": 4, "spins": "67% opposed", "J_meV": 0.19}, {"pair": "Ni–Ni", "distance_Å": 6.04, "neighbours": 2, "spins": "parallel", "J_meV": 0.36}, {"pair": "Ni–Ni", "distance_Å": 6.04, "neighbours": 4, "spins": "parallel", "J_meV": 0.2}]}, "structure": {"cell": {"a": 9.466, "c": 7.713}, "sites": [["Ca", "3a", 0, 0, 0], ["Ni", "9d", 0.5435, 0, 0], ["C", "3b", 0, 0, 0.5], ["C", "9e", 0.4547, 0, 0.5], ["O", "9e", 0.5913, 0, 0.5], ["O", "9e", 0.8643, 0, 0.5], ["O", "18f", 0.0109, 0.2078, 0.1823]], "relaxed_in": "r²SCAN+U (U = 2.4 eV on Ni)", "starting_structure": "a calculated one from the Open Quantum Materials Database"}, "ground_state": {"method": "r²SCAN+U", "program": "dft", "energy_above_hull_meV_per_atom": 22, "magnetic_order": "ferrimagnetic", "kind_of_order_is_decided_in_this_method": false}, "notes_on_the_results": {"notes": ["They are fitted to E = −Σ J e·e over pairs of unit vectors, so a positive J favours parallel spins. There are 7 couplings, out to 6.2 Å, which take in those of longer bonds. Of the couplings, 2 are too small to tell from none, and taken as none. The fit misses the energies by 0.02 meV per spin, where those energies span 2.1 meV per spin.", "All of one atom's couplings add up to: Ni +1.86 meV. In such a sum each counts as positive where it favours this order. In the model, parallel spins lie 0.68 meV per spin above this order, with the structure held.", "Cooled in UppASD, the model ends in a spiral or canted state, 0.13 meV per spin below this order. That gain is 12.6% of the cooled state's energy. In that state the Ni–Ni pairs at 3.27 Å that are parallel in this order have a mean cosine of −0.72, and the Ni–Ni pairs at 4.79 Å that are parallel in this order have a mean cosine of −0.50.", "In a classical Monte Carlo (UppASD) the cooled state orders at 4.9 K, against 8.1 K in mean field. Since that state isn't the collinear order that was calculated, neither of its temperatures is given as a value. In a ferrimagnet the Curie–Weiss temperature describes only the susceptibility far above the transition, and says little about the transition itself.", "The remaining notes are on the crystal's structure and ground state.", "The magnetic order is undecided, since the lowest states are too close to rank with confidence.", "The gap depends on the order: in r²SCAN+U and on the same k-points, another state, with opposed spins and no net moment, has a gap that is 0.20 eV wider."]}, "run_times": {"this_property": ["r²SCAN+U single point, 4 runs (spin-polarised): from 19 s (20 atoms, 54 k-points) to 33 s (40 atoms, 3×3×3 k-mesh) on 4 vCPUs (AMD EPYC), summing to 1.8 min.", "r²SCAN+U single point, 10 runs (40 atoms, spin-polarised): from 16 s to 29 s (both of those: 24 k-points) on 16 vCPUs (AMD EPYC), summing to 3.2 min.", "UppASD, classical Heisenberg Monte Carlo temperature scan with the model's ground state (3 spins and 21 couplings per cell, supercells of some thousands of spins): 3.4 min on 16 vCPUs (Intel Xeon).", "Together these used 1.9 vCPU-hours."]}}